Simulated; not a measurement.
{"formula": "Ba5Bi2P", "space_group": "C2/c", "property": "surface energy and work function", "of": {"face": "(0 0 1)", "terminations": ["half a plane of Ba, with Ba at 0.52 Å and BaBi at 1.65 Å beneath it as cut", "half a plane of Ba, with Ba at 0.52 Å and BaBi at 1.65 Å beneath it as cut"]}, "method": {"name": "r²SCAN+rVV10 on a slab", "program": "dft", "known_error": "In our r²SCAN tests on four faces of Fe and Ni, work functions were 0.25 to 1.0 eV too low, and Fe's mean surface energy matched measurement; other magnets' are untested."}, "notes": ["The slab was started in the crystal's magnetic order, and no other was tried at the face.", "The surface stress is rough: in our test on one face of a metal, it went from 0.8 to 1.9 N/m with the mesh and the thickness.", "The cut leaves half of one plane on each side, and a face that ends in a whole plane can have very different values.", "The cut breaks 7.9 Ba–Bi (3.54 to 3.79 Å), 6.6 Ba–Ba (4.18 to 4.30 Å) and 2.6 Ba–P (3.26 Å) bonds per nm², for the two new faces together.", "The slab's two sides end in the same planes, but their atoms may lie differently, so its energy and stress are their means, and any pair of numbers has one for each.", "The slab is bare and stoichiometric. A learned potential (PET-OMat) chose its cut and starting positions, from which r²SCAN+rVV10 relaxed it, with its middle held. A reconstruction may have been missed, and no other thickness was tried.", "The values leave out spin–orbit coupling."], "caution": "Some of these results are doubtful; see the notes after them.", "values": {"mean_surface_energy_J_per_m2": 0.54, "work_function_eV": null, "mean_tensile_surface_stress_averaged_over_directions_N_per_m": 0.3, "outer_atoms_move_out_from_slab_middle_A": [{"Ba": -0.16}, {"Ba": 0.17}]}, "structure": {"cell": {"a": 18.837, "b": 8.087, "c": 9.197, "beta": 93.84}, "sites": [["Ba", "4e", 0, 0.0796, 0.25], ["Ba", "8f", 0.0911, 0.3716, 0.9271], ["Ba", "8f", 0.2219, 0.0679, 0.307], ["Bi", "8f", 0.1026, 0.2121, 0.5676], ["P", "4c", 0.25, 0.25, 0]], "relaxed_in": "r²SCAN+rVV10", "starting_structure": "a calculated one from the Alexandria database", "slab": {"atoms": 64, "thickness_A": 18.4, "surface_cell": {"a": 10.25, "b": 15.36, "gamma": 75.4}}}, "ground_state": {"method": "r²SCAN+rVV10", "program": "dft", "energy_above_hull_meV_per_atom": 58, "magnetic_order": "ferromagnetic", "kind_of_order_is_decided_in_this_method": false}, "notes_on_the_results": {"notes": ["The crystal has next to no gap, but the slab has one of 0.21 eV, and its Fermi level is taken at the middle of that. So its levels are unreliable, and aren't given as values.", "Relaxing moves Bi atoms by up to 1.3 Å, so the values are of a face that has rearranged, and may no longer end as it was cut.", "Another cut of this face gives 0.54 J/m², as the mean of its two sides.", "The remaining notes are on the crystal's structure and ground state.", "The crystal lies 58 meV per atom above another structure of this formula, one built by analogy with a form of Ba₅Bi₂As, in space group Pnma.", "The magnetic order is undecided, since a rougher run with opposed spins, which are slight within the atomic spheres, ended near or below parallel spins and wasn't followed up. DFT often gives a metal weak moments that the real one lacks, so this one's may not be real.", "The ground state's bands, in r²SCAN+rVV10, touch or overlap only slightly, and that functional can close a real gap."]}, "run_times": {"this_property": ["The learned potential PET-OMat, first guess at the structure, which DFT may not use (16 atoms): 12 s on 4 vCPUs (AMD EPYC).", "The learned potential PET-OMat, screening and relaxations of candidate slabs, 3 runs (at most 96 atoms): from 66 s (1 face) to 9.5 min (16 faces) on 16 vCPUs (AMD EPYC), summing to 12 min.", "r²SCAN+rVV10 relaxation in a fixed cell, 5 runs (spin-polarised, cell with vacuum): from 2.5 min (32 atoms, 20 k-points, 5 steps) to 20 min (64 atoms, 10 k-points, 11 steps) on 16 vCPUs, summing to 49 min.", "r²SCAN+rVV10 relaxation in a fixed cell (64 atoms, 12 k-points, spin-polarised, cell with vacuum, 8 steps): 23 min on 32 vCPUs (Intel Xeon).", "r²SCAN+rVV10 single point, 9 runs (spin-polarised): from 44 s (16 atoms, 294 k-points) to 12 min (64 atoms, 21 k-points, cell with vacuum) on 16 vCPUs, summing to 39 min.", "r²SCAN+rVV10 single point (64 atoms, 24 k-points, spin-polarised, cell with vacuum): 11 min on 32 vCPUs (Intel Xeon).", "r²SCAN+rVV10 single point with band energies (64 atoms, 24 k-points, bands at 14 k-points, spin-polarised, cell with vacuum): 17 min on 32 vCPUs (Intel Xeon).", "Together these used 54 vCPU-hours.", "These runs were for 5 cuts of its faces together."]}}